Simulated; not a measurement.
{"formula": "K2Fe(TeO4)2·2H2O", "space_group": "P-1", "property": "magnetic ground state among collinear orders", "method": {"name": "r²SCAN+U (U = 2.5 eV on Fe)", "program": "dft", "known_error": "On oxides and halides with a U in our tests, it told rightly whether a magnet has a net moment or is an antiferromagnet in 158 of 184, missed measured ordered moments by 0.3 μB on average, and gave an order to 10 of 11 that really have none. Its competing phases and elements may have used any of our builds. Put on one zero, their energies agreed within 0.13 meV per atom in nine of ten, but about one magnetic run in fifty ended in another state."}, "notes": ["The moments are spins alone, and a site's is that within a sphere whose radius is about 0.4 of its atom's shortest bond.", "The values with spin–orbit coupling rest on a further run, with no atom moved and the spins started along c. All the others leave it out.", "In our tests on oxides, the gap in r²SCAN with a U missed measured ones by 0.5 eV on average, and was about as often too wide as too narrow."], "caution": "Some of these results are doubtful; see the notes after them.", "values": {"magnetic_order": "antiferromagnetic", "kind_of_order_is_decided_in_this_method": true, "net_moment_μB_per_formula_unit": 0.0, "site_moments_μB": {"Fe": [3.49, -3.49]}, "with_spin_orbit": {"sizes_of_spin_moments_μB": {"Fe": 3.49}}, "without_it_on_the_same_k_points": {"sizes_of_spin_moments_μB": {"Fe": 3.49}}, "list_of_orders": [{"order": "the ground state's order (spins opposed in all of the Fe–Fe pairs at 5.89 Å, all at 6.59 Å and all at 7.77 Å)", "energy_meV_per_magnetic_atom": -4.4}, {"order": "spins opposed in all of the Fe–Fe pairs at 5.89 Å, none at 6.59 Å and none at 7.77 Å", "energy_meV_per_magnetic_atom": -4.4}, {"order": "spins opposed in all of the Fe–Fe pairs at 5.89 Å, none at 6.59 Å and all at 7.77 Å", "energy_meV_per_magnetic_atom": -4.4}, {"order": "spins opposed in all of the Fe–Fe pairs at 5.89 Å, all at 6.59 Å and none at 7.77 Å", "energy_meV_per_magnetic_atom": -4.3}, {"order": "parallel spins", "energy_meV_per_magnetic_atom": 0}]}, "structure": {"cell": {"a": 5.889, "b": 6.594, "c": 7.768, "alpha": 113.96, "beta": 96.53, "gamma": 104.2}, "sites": [["K", "2i", 0.2966, 0.6898, 0.2426], ["Fe", "1a", 0, 0, 0], ["H", "2i", 0.1235, 0.0143, 0.6934], ["H", "2i", 0.14, 0.1435, 0.3891], ["Te", "2i", 0.3549, 0.6932, 0.7545], ["O", "2i", 0.0358, 0.9943, 0.2791], ["O", "2i", 0.1134, 0.7047, 0.8863], ["O", "2i", 0.2976, 0.3885, 0.589], ["O", "2i", 0.366, 0.2201, 0.0646], ["O", "2i", 0.3658, 0.8805, 0.635]], "relaxed_in": "r²SCAN+U (U = 2.5 eV on Fe)", "starting_structure": "a calculated one from the Open Quantum Materials Database"}, "ground_state": {"method": "r²SCAN+U", "program": "dft", "energy_above_hull_meV_per_atom": 98}, "notes_on_the_results": {"notes": ["By their coarse meshes of k-points, the list's energies can be several meV off.", "Spins are opposed in all of the Fe–Fe pairs at 5.89 Å and in all at 6.59 Å. The spins form alternating (1 −1 1) layers, 4.3 Å apart.", "This is the lowest state found from nine collinear starts. The list's distances and energies, per Fe, are from rougher runs with fewer k-points, on the structure relaxed from parallel spins. With the full k-points, and relaxed only where that promised a gain, this state lies 4.4 meV per Fe below parallel spins. Relaxing this order promised next to no gain, so its structure is the one to which the parallel start relaxed. The list leaves out further states, from −0.1 up.", "The electrons with a U may settle in several states, and this is the lowest that a search found in this cell."]}}